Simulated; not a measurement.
{"fragment": "B", "formula": "B", "face": "Al₃Ti(110)", "about": "Part of a survey of atoms and small clusters of C, B, Si and P, some with N or O, which a precursor or co-reactant might leave in the thermal atomic layer deposition of Al3Ti on itself. The slab was cut from the crystal at rev-vdW-DF2's lattice (a = 3.833, c = 8.610 Å), and is 8.1 Å thick, with its lowest 57% of atoms held and Al outermost. In rev-vdW-DF2 it had the lowest surface energy of 23 endings of 9 low-index faces that aren't polar, each in its smallest cell, at chemical potentials midway between those of the film's equilibria with its two neighbouring solids. In rev-vdW-DF2's tests of this slab with Cl, CO and an adatom, a finer k-mesh than the energies' moved an energy of adsorption by up to 0.03 eV (1.9%), a wider cell (where the site was the same) by 0.007 eV (0.5%), and more held layers by 0.07 eV (4.5%), where the percentages are of those energies' mean size.", "method": "Plane-wave PAW DFT. rev-vdW-DF2 made the structures and vibrations, from starts that learned potentials proposed, and r²SCAN+rVV10, optB88-vdW and RPBE are single points on those structures. optB88-vdW is close kin to rev-vdW-DF2, so their agreement shows little, and RPBE has no dispersion, so it binds large fragments too weakly. A star marks what is adsorbed. Each fragment is alone in its cell on a clean face, where a film that grows is crowded and rough. Energies are electronic, with no zero-point energy unless they say so. The slab is Al66Ti18, with its lowest 48 atoms held, in a cell of 1.40 nm² by 22.5 Å, with a dipole correction. Its k-mesh is 2×2 shifted for structures and 3×3 shifted for energies, which are extrapolated from a Gaussian smearing of 0.2 eV. Each energy had a search for lower electronic states. rev-vdW-DF2's also tested for a magnet, and the other methods have spin only where it found one. Free molecules and solids were relaxed in rev-vdW-DF2 too, in cells and meshes of their own, and each method has one cutoff for them and the slab. Atoms count as bonded within 1.22 times the sum of their covalent radii plus 0.1 Å, and hollows of different stacking aren't told apart. Wavenumbers are with the slab held still, so by the reduced mass the stretch of a bond to one of its atoms is too low, by up to about half where that atom is much the lighter.", "search": "The learned potential PET-MAD relaxed 32 starts, which were made by docking it at random sites. Another learned potential relaxed 48 more starts. DFT relaxed 4 of the proposed structures.", "known_errors": ["Against 9 binding energies of H, O and small molecules on Ru, Rh and Ir, derived from measurements, the mean absolute error was 0.33 eV (29% of the mean size) in rev-vdW-DF2, 0.49 (43%) in r²SCAN+rVV10, 0.33 (29%) in optB88-vdW and 0.29 (25%) in RPBE. In rev-vdW-DF2, all of them were too strong. RPBE's error is mostly that of NH₃ and two alkanes, which it binds too weakly or not at all. In rev-vdW-DF2, 7 differences between them of over 0.2 eV (0.61 on average) were 25% off, and 100% had the right sign. So rev-vdW-DF2 missed our pass mark (0.2 eV and 25%, with differences under 50% off and 85% right in sign). Trends between faces are barely tested. No measured case had a halogen, a precursor or a large ligand, or was on Mo or a compound.", "No measured case had B, Si, P, a bare cluster or a C–C scission, and the error in an energy of formation grows with each atom.", "A random 75 early fragments were searched again, about three times as hard and from another seed. In rev-vdW-DF2 that found a state over 0.1 eV lower (3% of a mean formation energy) in 6 of them, by at most 0.8 eV. The larger ones among them had had about 50 to 65 starts on PET-MAD, where later ones have 112."], "formation_energy_eV": {"reaction": "BH3(g) → B* + 1.5 H2(g)", "rev-vdW-DF2": 0.2, "r²SCAN+rVV10": 0.37, "optB88-vdW": 0.27, "RPBE": 0.53, "range": "0.33 eV, 96% of their mean size (0.17 eV without RPBE)", "signs": "agree"}, "in_rev-vdW-DF2": {"bonded": "B to 4 Al and 1 Ti", "bonds_to_the_slab_Å": {"B1–Al(s)": [2.05, 2.17, 2.3, 2.58], "B1–Ti(s)": [2.09]}, "bader_charge_e": -2.23, "work_function_eV": {"clean": 4.3, "with_it": 4.21}, "d_band_centre_of_the_bonded_atoms_when_clean_eV": 1.23, "largest_move_of_a_slab_atom_Å": 1.06, "wavenumbers_cm-1": "229 462 677", "poses_and_their_eV_above_it_on_the_structures_mesh": [["B to 4 Al and 1 Ti", 0.0], ["B to 3 Al and 1 Ti", 0.11], ["B to 5 Al", 0.33]], "structure_Å": "B1 0.00 0.00 -0.05; Al(s) -0.52 0.92 -2.41; Ti(s) 0.88 -1.37 -1.36; Al(s) -1.81 -1.12 -0.91; Al(s) 2.00 0.84 -0.06; Al(s) -0.91 1.75 0.52"}, "notes_on_the_results": {"doubts": ["It moves an atom of the slab by 1.06 Å, so it doesn't simply lie on the face as that was cut."]}, "run_times": ["a search for a fragment's poses with the learned potential PET-MAD (85 atoms): 95 s on 16 vCPUs (AMD EPYC).", "relaxations with a learned potential, and not DFT (85 atoms): 6 s on one shared H100.", "rev-vdW-DF2 relaxation of a slab, 5 runs (84 to 85 atoms): 22 to 67 s each on 16 vCPUs (AMD EPYC, Intel Xeon).", "rev-vdW-DF2 single point on a slab, with a search for lower electronic states, 3 runs (84 to 85 atoms): 23 to 285 s each on 16 vCPUs (AMD EPYC).", "r²SCAN+rVV10 single point on a slab, with a search for lower electronic states, 2 runs (84 to 85 atoms): 110 to 255 s each on 16 vCPUs (AMD EPYC, Intel Xeon).", "optB88-vdW single point on a slab, with a search for lower electronic states, 2 runs (84 to 85 atoms): 43 to 65 s each on 16 vCPUs (AMD EPYC, Intel Xeon).", "RPBE single point on a slab, with a search for lower electronic states, 2 runs (84 to 85 atoms): 26 to 31 s each on 16 vCPUs (AMD EPYC).", "rev-vdW-DF2 force constants of an adsorbate by finite differences in the DFT code (85 atoms): 105 s on 16 vCPUs (Intel Xeon)."]}